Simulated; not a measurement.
{"material": "amorphous Si₁O₀.₈N₀.₈ on Si", "family": "amorphous insulators on silicon, germanium and other cubic channels", "design": {"channel": "Si", "host": "Si", "guest": null, "share": 0.5, "nitrogen": 0.5}, "what": "one periodic stack of amorphous Si₁O₀.₈N₀.₈ and Si(001), with two interfaces", "formula": "N50O49Si142", "method": "A stack is periodic, with two abrupt interfaces on Si(001), and has no native oxide, interlayer, hydrogen or fixed charge. The insulator has just enough extra anions to take the electrons of the faces' cut bonds. The insulator was melted and quenched between the faces by the learned potential PET-MAD, with every mass set to 25 u, under restraints that keep the channel whole, its back bonds free of anions, the anions apart and the film unpolarised. Then r²SCAN relaxed it for up to about eight steps at one k-point, with the channel's inner planes held, and lined up the two sides by the potentials at their atoms. The insulator's edges are medians over 5 cells of the glass alone, which PET-MAD quenched and r²SCAN relaxed. They are from PBE0 with 1/ε∞ of exact exchange, in one snapshot of PET-MAD's zero-point and 300 K vibrations. The channel's edges are HSE06's at r²SCAN's lattice, with the valence edge raised as spin–orbit coupling raises r²SCAN's. The code is our DFT code, but for the channel's lattice and spin–orbit shift and the glass's ε∞, which are VASP's.", "check_against_measurements": {"summary": "This method failed its check, against internal photoemission from one group on 12 channels and photoemission from seven groups on silicon. Between channels, a change in the insulator's conduction edge over the channel's valence edge was 0.68 eV off (root mean square), where 0.5 was allowed and predicting no change gives 0.70. A change of insulator was 0.69 eV off for electrons, against 0.64, and 0.87 for holes, against 0.92. Without silica, both were about twice as far off as predicting no change. Against internal photoemission, the conduction edges of insulators other than silica lay 0.5 eV too low on silicon, on average, and 0.5 eV too high on germanium. Barriers for holes were 0.7 eV too high on average, and Al₂O₃'s and HfO₂'s on silicon 0.9 to 2.3 eV too high. Nine of the alloy channels weren't compared, SiGe among them. The channel's gap, which the barrier for electrons subtracts, is unchecked, as are the density, the permittivity and the bonds.", "properties": {}}, "caveats": ["The potential feels no long-range field, and it sets where the ions near the interface end up, and so the interface's dipole. Melting eight pairs again in r²SCAN moved their mean barriers by up to 0.7 eV, and the standard errors leave that out.", "A stack has a gap if r²SCAN gives it over 0.3 eV at its one k-point. The others are averaged in, and the mean is unsound if they are the majority.", "By our own rule, a cell is partly crystallised if its cations' strongest Bragg peak is over half a perfect crystal's. Glassy ones have 0.15 to 0.4 of it, and some lie between.", "The hybrid's gaps of these glasses can miss those of real films by about 2 eV either way. Silica's is 9.9 eV against a measured 8.9 (Afanas'ev and Stesmans, 2000)."], "against_photoemission": "This very pair wasn't compared. In the check's SiO₂ on Si, the insulator's conduction edge over the channel's valence edge is 0.11 eV below the median of 3 series of measurements (whose values span 0.2 eV), and the barrier for holes is 1.13 eV above the median of 5 series of measurements (whose values span 0.5 eV). Nitrogen moves the valence edge, and this design may miss by another amount.", "this_stack": {"electron_barrier_ev": null, "hole_barrier_ev": null, "r2scan_gap_at_one_k_point_ev": 0.033}, "mean_of_all_stacks": {"electron_barrier_ev": null, "hole_barrier_ev": null, "percent_with_a_gap": 20.0}, "partly_crystallised": false, "strongest_bragg_peak_of_the_cations": 0.179, "mean_atom_of_the_channel_faces": {"bonds_to_insulator_anions": 1.938, "bonds_to_insulator_cations": 0.188, "bonds_along_the_face": 0.0, "share_with_under_four_bonds": 0.125}, "largest_force_left_ev_angstrom": 0.08, "quench_ps": 13.8, "structure_from_learned_potential": {"lattice_angstrom": [[10.88, 0.0, 0.0], [0.0, 10.88, 0.0], [0.0, 0.0, 32.446]], "sites_fractional": [["Si", 0.0232, 0.0287, 0.4252], ["Si", 0.2386, 0.2329, 0.4242], ["Si", 0.9699, 0.4492, 0.4153], ["Si", 0.2431, 0.7552, 0.4299], ["Si", 0.5716, 0.0431, 0.4227], ["Si", 0.7519, 0.2574, 0.4075], ["Si", 0.5148, 0.5231, 0.4239], ["Si", 0.7168, 0.7071, 0.4098], ["Si", 0.1323, 0.367, 0.3768], ["Si", 0.3933, 0.1297, 0.3841], ["Si", 0.1259, 0.8781, 0.383], ["Si", 0.3736, 0.636, 0.3825], ["Si", 0.6101, 0.3822, 0.3754], ["Si", 0.8929, 0.1297, 0.3743], ["Si", 0.6368, 0.8833, 0.3774], ["Si", 0.8858, 0.618, 0.3781], ["Si", 0.0085, 0.2537, 0.3324], ["Si", 0.2566, 0.0019, 0.3401], ["Si", 0.004, 0.7548, 0.3375], ["Si", 0.2548, 0.5055, 0.3378], ["Si", 0.496, 0.2501, 0.3349], ["Si", 0.7608, 0.0037, 0.3348], ["Si", 0.5001, 0.7542, 0.3375], ["Si", 0.7489, 0.5004, 0.3356], ["Si", 0.125, 0.125, 0.2934], ["Si", 0.375, 0.375, 0.2934], ["Si", 0.125, 0.625, 0.2934], ["Si", 0.375, 0.875, 0.2934], ["Si", 0.625, 0.125, 0.2934], ["Si", 0.875, 0.375, 0.2934], ["Si", 0.625, 0.625, 0.2934], ["Si", 0.875, 0.875, 0.2934], ["Si", 0.0, 0.0, 0.2515], ["Si", 0.25, 0.25, 0.2515], ["Si", 0.0, 0.5, 0.2515], ["Si", 0.25, 0.75, 0.2515], ["Si", 0.5, 0.0, 0.2515], ["Si", 0.75, 0.25, 0.2515], ["Si", 0.5, 0.5, 0.2515], ["Si", 0.75, 0.75, 0.2515], ["Si", 0.125, 0.375, 0.2096], ["Si", 0.375, 0.125, 0.2096], ["Si", 0.125, 0.875, 0.2096], ["Si", 0.375, 0.625, 0.2096], ["Si", 0.625, 0.375, 0.2096], ["Si", 0.875, 0.125, 0.2096], ["Si", 0.625, 0.875, 0.2096], ["Si", 0.875, 0.625, 0.2096], ["Si", 0.0, 0.25, 0.1677], ["Si", 0.25, 0.0, 0.1677], ["Si", 0.0, 0.75, 0.1677], ["Si", 0.25, 0.5, 0.1677], ["Si", 0.5, 0.25, 0.1677], ["Si", 0.75, 0.0, 0.1677], ["Si", 0.5, 0.75, 0.1677], ["Si", 0.75, 0.5, 0.1677], ["Si", 0.125, 0.125, 0.1257], ["Si", 0.375, 0.375, 0.1257], ["Si", 0.125, 0.625, 0.1257], ["Si", 0.375, 0.875, 0.1257], ["Si", 0.625, 0.125, 0.1257], ["Si", 0.875, 0.375, 0.1257], ["Si", 0.625, 0.625, 0.1257], ["Si", 0.875, 0.875, 0.1257], ["Si", 0.9988, 0.0075, 0.0854], ["Si", 0.2381, 0.2541, 0.0816], ["Si", 0.0014, 0.5, 0.0816], ["Si", 0.2488, 0.7492, 0.0849], ["Si", 0.505, 0.9987, 0.084], ["Si", 0.7564, 0.2454, 0.0828], ["Si", 0.4954, 0.5047, 0.0876], ["Si", 0.7511, 0.7488, 0.0814], ["Si", 0.1145, 0.3785, 0.0338], ["Si", 0.373, 0.1244, 0.0449], ["Si", 0.1239, 0.8821, 0.0461], ["Si", 0.3663, 0.6172, 0.0447], ["Si", 0.6286, 0.387, 0.0494], ["Si", 0.8951, 0.1332, 0.0385], ["Si", 0.638, 0.8902, 0.0392], ["Si", 0.8707, 0.6144, 0.0379], ["Si", 0.9616, 0.2968, 0.9832], ["Si", 0.2657, 0.9849, 0.0048], ["Si", 0.9947, 0.7635, 0.0059], ["Si", 0.2848, 0.4669, 0.9952], ["Si", 0.4928, 0.2706, 0.0125], ["Si", 0.8043, 0.9854, 0.9945], ["Si", 0.5145, 0.7347, 0.0115], ["Si", 0.7296, 0.4928, 0.9958], ["N", 0.0225, 0.4413, 0.4659], ["O", 0.858, 0.6468, 0.5693], ["O", 0.5809, 0.2078, 0.9789], ["N", 0.4366, 0.8531, 0.8864], ["O", 0.2937, 0.3605, 0.739], ["Si", 0.3998, 0.1098, 0.6354], ["O", 0.0971, 0.0271, 0.5984], ["O", 0.1016, 0.097, 0.5236], ["N", 0.8278, 0.6691, 0.65], ["N", 0.2929, 0.2115, 0.8081], ["O", 0.4087, 0.3916, 0.5411], ["O", 0.8249, 0.2965, 0.7645], ["N", 0.7239, 0.9063, 0.7748], ["N", 0.2964, 0.8307, 0.4694], ["N", 0.3536, 0.0926, 0.8815], ["N", 0.0267, 0.4333, 0.8572], ["N", 0.2302, 0.4152, 0.6025], ["Si", 0.1613, 0.5287, 0.6235], ["Si", 0.939, 0.6392, 0.6104], ["Si", 0.4753, 0.6301, 0.6129], ["N", 0.6231, 0.6252, 0.4371], ["Si", 0.4753, 0.8446, 0.587], ["N", 0.1688, 0.1386, 0.7353], ["O", 0.0378, 0.0208, 0.6721], ["O", 0.0348, 0.5784, 0.9264], ["N", 0.0942, 0.6537, 0.5987], ["Si", 0.9479, 0.3624, 0.7417], ["Si", 0.273, 0.0329, 0.7135], ["Si", 0.8061, 0.1158, 0.4775], ["Si", 0.084, 0.4726, 0.8088], ["N", 0.7707, 0.0755, 0.9528], ["N", 0.4417, 0.9919, 0.6017], ["Si", 0.0002, 0.0497, 0.8687], ["O", 0.734, 0.4312, 0.6581], ["N", 0.2094, 0.8634, 0.5518], ["Si", 0.0941, 0.9754, 0.552], ["Si", 0.0306, 0.8094, 0.8386], ["Si", 0.7304, 0.0869, 0.9004], ["O", 0.5312, 0.2461, 0.8383], ["O", 0.9973, 0.5793, 0.7874], ["Si", 0.582, 0.3174, 0.8783], ["N", 0.637, 0.6425, 0.999], ["N", 0.4902, 0.226, 0.7572], ["O", 0.1872, 0.9133, 0.725], ["N", 0.6896, 0.2389, 0.906], ["O", 0.7389, 0.9795, 0.5103], ["N", 0.9009, 0.5066, 0.7199], ["N", 0.9512, 0.2495, 0.7044], ["O", 0.8377, 0.5873, 0.8806], ["N", 0.4884, 0.4767, 0.6201], ["O", 0.1628, 0.698, 0.7213], ["Si", 0.466, 0.0006, 0.8688], ["Si", 0.7571, 0.781, 0.8065], ["N", 0.531, 0.3866, 0.7055], ["N", 0.2765, 0.2747, 0.4764], ["Si", 0.9836, 0.5674, 0.8798], ["O", 0.2376, 0.7423, 0.9185], ["O", 0.105, 0.8207, 0.7944], ["O", 0.0331, 0.6349, 0.5141], ["Si", 0.4281, 0.1001, 0.5594], ["O", 0.3865, 0.3583, 0.9932], ["Si", 0.8136, 0.9017, 0.7328], ["N", 0.583, 0.748, 0.6128], ["N", 0.1493, 0.1118, 0.4445], ["O", 0.9745, 0.5031, 0.6361], ["O", 0.0604, 0.6745, 0.8572], ["Si", 0.716, 0.23, 0.958], ["Si", 0.3622, 0.817, 0.9305], ["O", 0.8531, 0.0677, 0.8723], ["Si", 0.371, 0.3725, 0.59], ["O", 0.5633, 0.1027, 0.5369], ["N", 0.3322, 0.0543, 0.5187], ["O", 0.6912, 0.1717, 0.7085], ["O", 0.4176, 0.9894, 0.7193], ["N", 0.933, 0.7858, 0.7357], ["N", 0.4875, 0.8625, 0.5344], ["O", 0.6107, 0.0141, 0.8863], ["O", 0.2427, 0.5926, 0.6603], ["Si", 0.076, 0.3118, 0.8902], ["N", 0.6004, 0.6558, 0.8969], ["Si", 0.1156, 0.5571, 0.4814], ["Si", 0.2464, 0.7318, 0.6803], ["Si", 0.0938, 0.8103, 0.7454], ["O", 0.3211, 0.9281, 0.9633], ["O", 0.4176, 0.658, 0.8364], ["Si", 0.5852, 0.6353, 0.9486], ["O", 0.224, 0.5209, 0.8109], ["N", 0.6903, 0.1418, 0.4408], ["N", 0.0851, 0.1739, 0.8623], ["Si", 0.4957, 0.8562, 0.7122], ["Si", 0.2511, 0.1831, 0.8603], ["O", 0.9618, 0.9084, 0.5423], ["N", 0.8061, 0.3322, 0.9854], ["Si", 0.2093, 0.7654, 0.593], ["O", 0.2428, 0.5136, 0.5023], ["Si", 0.6781, 0.734, 0.6572], ["N", 0.8381, 0.3701, 0.4306], ["N", 0.6203, 0.7986, 0.8303], ["O", 0.1456, 0.6415, 0.4414], ["O", 0.4993, 0.8145, 0.7595], ["Si", 0.3455, 0.4064, 0.4957], ["O", 0.5985, 0.6142, 0.6762], ["O", 0.9006, 0.8683, 0.9843], ["N", 0.0742, 0.3535, 0.7738], ["N", 0.68, 0.5015, 0.9444], ["O", 0.4945, 0.1644, 0.669], ["Si", 0.2157, 0.1345, 0.4933], ["Si", 0.3361, 0.429, 0.8984], ["Si", 0.5731, 0.8999, 0.7928], ["O", 0.4483, 0.4646, 0.7906], ["N", 0.6572, 0.8507, 0.6929], ["Si", 0.5814, 0.9733, 0.5121], ["Si", 0.3296, 0.8906, 0.5138], ["Si", 0.8807, 0.3754, 0.4824], ["O", 0.4708, 0.3678, 0.9084], ["N", 0.0658, 0.9191, 0.8709], ["Si", 0.4503, 0.1679, 0.8043], ["N", 0.9117, 0.9953, 0.4635], ["O", 0.7715, 0.6548, 0.7784], ["Si", 0.8529, 0.5186, 0.6696], ["Si", 0.4384, 0.3777, 0.7501], ["N", 0.364, 0.7186, 0.5931], ["O", 0.4484, 0.4515, 0.4627], ["N", 0.3947, 0.2146, 0.5948], ["N", 0.46, 0.7312, 0.9608], ["N", 0.4901, 0.0157, 0.8141], ["Si", 0.8724, 0.8974, 0.5025], ["Si", 0.2068, 0.2644, 0.7654], ["N", 0.1899, 0.832, 0.6422], ["N", 0.2708, 0.5124, 0.9444], ["Si", 0.0254, 0.112, 0.711], ["N", 0.0133, 0.2942, 0.9364], ["N", 0.8912, 0.0423, 0.7333], ["O", 0.8821, 0.804, 0.8306], ["Si", 0.1507, 0.985, 0.6421], ["N", 0.2705, 0.0683, 0.6616], ["Si", 0.5176, 0.7376, 0.8626], ["Si", 0.1658, 0.6324, 0.9413], ["Si", 0.5862, 0.4678, 0.6651], ["O", 0.8249, 0.4981, 0.5077], ["Si", 0.5541, 0.2269, 0.7094], ["Si", 0.8219, 0.1852, 0.7299], ["Si", 0.7043, 0.5369, 0.8933], ["Si", 0.8998, 0.632, 0.7536], ["O", 0.5372, 0.9703, 0.465], ["O", 0.1164, 0.6949, 0.9846], ["O", 0.6548, 0.4376, 0.8605], ["N", 0.234, 0.318, 0.889], ["O", 0.3932, 0.769, 0.688], ["N", 0.8568, 0.2366, 0.5017], ["Si", 0.8857, 0.6284, 0.5202], ["O", 0.8334, 0.7542, 0.497], ["Si", 0.3632, 0.5222, 0.8293]]}, "structure_after_r2scan": {"lattice_angstrom": [[10.88, 0.0, 0.0], [0.0, 10.88, 0.0], [0.0, 0.0, 32.446]], "sites_fractional": [["Si", 0.0146, 0.0227, 0.4237], ["Si", 0.2312, 0.2269, 0.4228], ["Si", 0.965, 0.4451, 0.4142], ["Si", 0.2343, 0.7485, 0.4281], ["Si", 0.5629, 0.0383, 0.4212], ["Si", 0.7461, 0.2533, 0.4066], ["Si", 0.5086, 0.5156, 0.4224], ["Si", 0.7123, 0.7036, 0.4098], ["Si", 0.1289, 0.3654, 0.3764], ["Si", 0.3884, 0.1279, 0.3833], ["Si", 0.12, 0.8746, 0.3814], ["Si", 0.3688, 0.633, 0.3814], ["Si", 0.6076, 0.3792, 0.3737], ["Si", 0.8884, 0.1259, 0.3734], ["Si", 0.6317, 0.8798, 0.377], ["Si", 0.8829, 0.6163, 0.3783], ["Si", 0.0054, 0.2512, 0.3325], ["Si", 0.2535, 1.0, 0.3396], ["Si", 0.0005, 0.7513, 0.3367], ["Si", 0.2523, 0.5029, 0.3372], ["Si", 0.4932, 0.2473, 0.3342], ["Si", 0.7569, 0.0001, 0.3345], ["Si", 0.4973, 0.7511, 0.3372], ["Si", 0.7473, 0.4996, 0.3355], ["Si", 0.125, 0.125, 0.2934], ["Si", 0.375, 0.375, 0.2934], ["Si", 0.125, 0.625, 0.2934], ["Si", 0.375, 0.875, 0.2934], ["Si", 0.625, 0.125, 0.2934], ["Si", 0.875, 0.375, 0.2934], ["Si", 0.625, 0.625, 0.2934], ["Si", 0.875, 0.875, 0.2934], ["Si", 0.0, 0.0, 0.2515], ["Si", 0.25, 0.25, 0.2515], ["Si", 0.0, 0.5, 0.2515], ["Si", 0.25, 0.75, 0.2515], ["Si", 0.5, 0.0, 0.2515], ["Si", 0.75, 0.25, 0.2515], ["Si", 0.5, 0.5, 0.2515], ["Si", 0.75, 0.75, 0.2515], ["Si", 0.125, 0.375, 0.2096], ["Si", 0.375, 0.125, 0.2096], ["Si", 0.125, 0.875, 0.2096], ["Si", 0.375, 0.625, 0.2096], ["Si", 0.625, 0.375, 0.2096], ["Si", 0.875, 0.125, 0.2096], ["Si", 0.625, 0.875, 0.2096], ["Si", 0.875, 0.625, 0.2096], ["Si", 0.0, 0.25, 0.1677], ["Si", 0.25, 0.0, 0.1677], ["Si", 0.0, 0.75, 0.1677], ["Si", 0.25, 0.5, 0.1677], ["Si", 0.5, 0.25, 0.1677], ["Si", 0.75, 0.0, 0.1677], ["Si", 0.5, 0.75, 0.1677], ["Si", 0.75, 0.5, 0.1677], ["Si", 0.125, 0.125, 0.1257], ["Si", 0.375, 0.375, 0.1257], ["Si", 0.125, 0.625, 0.1257], ["Si", 0.375, 0.875, 0.1257], ["Si", 0.625, 0.125, 0.1257], ["Si", 0.875, 0.375, 0.1257], ["Si", 0.625, 0.625, 0.1257], ["Si", 0.875, 0.875, 0.1257], ["Si", 0.9974, 0.0093, 0.085], ["Si", 0.237, 0.254, 0.0815], ["Si", 0.9993, 0.5013, 0.0812], ["Si", 0.249, 0.7488, 0.0848], ["Si", 0.505, 0.998, 0.0837], ["Si", 0.7542, 0.2462, 0.083], ["Si", 0.4943, 0.5049, 0.0871], ["Si", 0.7487, 0.7496, 0.0815], ["Si", 0.1128, 0.3778, 0.0334], ["Si", 0.3725, 0.1246, 0.0447], ["Si", 0.1187, 0.8785, 0.0463], ["Si", 0.3641, 0.6163, 0.0439], ["Si", 0.6263, 0.3856, 0.0489], ["Si", 0.8878, 0.1316, 0.038], ["Si", 0.635, 0.888, 0.0381], ["Si", 0.8637, 0.6125, 0.038], ["Si", 0.9562, 0.2928, 0.9845], ["Si", 0.2664, 0.9784, 0.0062], ["Si", 0.9877, 0.7612, 0.0063], ["Si", 0.2824, 0.4661, 0.9946], ["Si", 0.4898, 0.271, 0.0114], ["Si", 0.7992, 0.9818, 0.9936], ["Si", 0.5125, 0.7314, 0.0109], ["Si", 0.7246, 0.4895, 0.994], ["N", 0.0179, 0.4328, 0.4647], ["O", 0.8501, 0.6413, 0.5679], ["O", 0.5752, 0.2076, 0.9772], ["N", 0.4242, 0.8478, 0.8857], ["O", 0.2723, 0.3491, 0.7377], ["Si", 0.3841, 0.1013, 0.6338], ["O", 0.0829, 0.0164, 0.5959], ["O", 0.0904, 0.0825, 0.5203], ["N", 0.8059, 0.6592, 0.6489], ["N", 0.2755, 0.204, 0.8073], ["O", 0.4023, 0.3792, 0.5383], ["O", 0.8049, 0.2847, 0.7634], ["N", 0.7066, 0.8974, 0.7731], ["N", 0.2845, 0.8283, 0.4671], ["N", 0.3457, 0.0913, 0.8796], ["N", 0.0122, 0.4283, 0.8571], ["N", 0.2223, 0.406, 0.5979], ["Si", 0.1665, 0.5223, 0.6207], ["Si", 0.9239, 0.6224, 0.6104], ["Si", 0.4707, 0.6241, 0.6164], ["N", 0.6177, 0.6165, 0.4348], ["Si", 0.4623, 0.8358, 0.5852], ["N", 0.1488, 0.1275, 0.734], ["O", 0.0203, 0.0144, 0.6693], ["O", 0.0262, 0.5771, 0.925], ["N", 0.0818, 0.6391, 0.5992], ["Si", 0.928, 0.3525, 0.7412], ["Si", 0.2535, 0.024, 0.7119], ["Si", 0.7968, 0.1059, 0.4754], ["Si", 0.0661, 0.4642, 0.8081], ["N", 0.7635, 0.0712, 0.9515], ["N", 0.427, 0.9837, 0.5999], ["Si", 0.988, 0.0448, 0.8666], ["O", 0.7069, 0.4261, 0.6586], ["N", 0.1976, 0.8511, 0.5499], ["Si", 0.0825, 0.9632, 0.5499], ["Si", 0.0173, 0.8028, 0.8352], ["Si", 0.7197, 0.0806, 0.8996], ["O", 0.5204, 0.2417, 0.8363], ["O", 0.9782, 0.5693, 0.786], ["Si", 0.5736, 0.3122, 0.8761], ["N", 0.6305, 0.6351, 0.9973], ["N", 0.4705, 0.2184, 0.7564], ["O", 0.1692, 0.9003, 0.7206], ["N", 0.6805, 0.2327, 0.9042], ["O", 0.7274, 0.9686, 0.5078], ["N", 0.8793, 0.4961, 0.719], ["N", 0.9321, 0.2404, 0.7035], ["O", 0.8261, 0.587, 0.8791], ["N", 0.473, 0.4638, 0.6163], ["O", 0.1412, 0.6859, 0.7173], ["Si", 0.4551, 0.9946, 0.8682], ["Si", 0.7412, 0.7737, 0.8053], ["N", 0.5067, 0.3794, 0.7044], ["N", 0.2673, 0.2664, 0.4748], ["Si", 0.9722, 0.5648, 0.879], ["O", 0.2277, 0.7414, 0.9191], ["O", 0.0886, 0.809, 0.7902], ["O", 0.0265, 0.6273, 0.5129], ["Si", 0.4166, 0.0914, 0.5581], ["O", 0.3867, 0.3602, 0.9909], ["Si", 0.7915, 0.8897, 0.7301], ["N", 0.576, 0.7475, 0.6085], ["N", 0.1413, 0.1052, 0.4421], ["O", 0.9404, 0.4859, 0.6341], ["O", 0.048, 0.6697, 0.8549], ["Si", 0.7102, 0.2267, 0.9564], ["Si", 0.3543, 0.8135, 0.9308], ["O", 0.8409, 0.0584, 0.8708], ["Si", 0.3657, 0.3641, 0.5875], ["O", 0.5526, 0.0931, 0.5357], ["N", 0.3213, 0.0462, 0.5172], ["O", 0.671, 0.165, 0.7068], ["O", 0.3992, 0.9836, 0.7183], ["N", 0.912, 0.7745, 0.7327], ["N", 0.4735, 0.8548, 0.5323], ["O", 0.6001, 0.0079, 0.885], ["O", 0.2418, 0.5866, 0.6583], ["Si", 0.0656, 0.3092, 0.8904], ["N", 0.5846, 0.6452, 0.8951], ["Si", 0.1094, 0.5494, 0.4803], ["Si", 0.2311, 0.7269, 0.679], ["Si", 0.0725, 0.7988, 0.7416], ["O", 0.3155, 0.928, 0.963], ["O", 0.3999, 0.6543, 0.8348], ["Si", 0.5772, 0.6301, 0.9472], ["O", 0.2058, 0.515, 0.8091], ["N", 0.6821, 0.1367, 0.4387], ["N", 0.0726, 0.1702, 0.8634], ["Si", 0.4778, 0.8508, 0.7118], ["Si", 0.238, 0.1788, 0.8603], ["O", 0.9496, 0.8978, 0.5398], ["N", 0.8005, 0.3303, 0.9837], ["Si", 0.1988, 0.7554, 0.5922], ["O", 0.2384, 0.5069, 0.5], ["Si", 0.6621, 0.7323, 0.6535], ["N", 0.8326, 0.3664, 0.4289], ["N", 0.6051, 0.7907, 0.8293], ["O", 0.1381, 0.6344, 0.44], ["O", 0.4817, 0.8085, 0.7589], ["Si", 0.3384, 0.397, 0.4937], ["O", 0.5558, 0.6099, 0.6654], ["O", 0.8967, 0.8658, 0.9831], ["N", 0.0546, 0.3434, 0.7734], ["N", 0.6746, 0.4972, 0.9426], ["O", 0.4768, 0.158, 0.6676], ["Si", 0.206, 0.1256, 0.4916], ["Si", 0.3259, 0.426, 0.8977], ["Si", 0.5576, 0.8925, 0.7923], ["O", 0.4275, 0.4583, 0.7893], ["N", 0.6405, 0.8394, 0.6923], ["Si", 0.5687, 0.9644, 0.5105], ["Si", 0.318, 0.8826, 0.5124], ["Si", 0.8757, 0.3677, 0.4809], ["O", 0.4623, 0.3657, 0.9055], ["N", 0.0579, 0.9168, 0.8647], ["Si", 0.4336, 0.1609, 0.8046], ["N", 0.901, 0.9848, 0.461], ["O", 0.752, 0.6465, 0.7772], ["Si", 0.8291, 0.5086, 0.6689], ["Si", 0.4161, 0.3689, 0.7496], ["N", 0.3552, 0.7103, 0.594], ["O", 0.4401, 0.4411, 0.4598], ["N", 0.3833, 0.2058, 0.593], ["N", 0.4557, 0.73, 0.9602], ["N", 0.4758, 0.0089, 0.8133], ["Si", 0.861, 0.8869, 0.5001], ["Si", 0.1866, 0.2535, 0.765], ["N", 0.1743, 0.824, 0.6401], ["N", 0.263, 0.5102, 0.9434], ["Si", 0.0054, 0.1023, 0.7091], ["N", 0.0088, 0.2938, 0.9376], ["N", 0.869, 0.0309, 0.7291], ["O", 0.8687, 0.797, 0.8276], ["Si", 0.1344, 0.9767, 0.6402], ["N", 0.2541, 0.0598, 0.6597], ["Si", 0.5015, 0.7303, 0.8617], ["Si", 0.1566, 0.6293, 0.9412], ["Si", 0.559, 0.4537, 0.6625], ["O", 0.8198, 0.4893, 0.5065], ["Si", 0.5336, 0.2196, 0.7088], ["Si", 0.8024, 0.1751, 0.7282], ["Si", 0.6939, 0.5313, 0.8915], ["Si", 0.8799, 0.6216, 0.7526], ["O", 0.527, 0.9654, 0.4633], ["O", 0.1063, 0.689, 0.9845], ["O", 0.6495, 0.4307, 0.8582], ["N", 0.2234, 0.3152, 0.8881], ["O", 0.3764, 0.7649, 0.6874], ["N", 0.8497, 0.2271, 0.4986], ["Si", 0.879, 0.6203, 0.5193], ["O", 0.8248, 0.743, 0.4943], ["Si", 0.3443, 0.5181, 0.8285]]}, "definitions": "The barrier for holes is the channel's valence edge less the insulator's, and that for electrons is the insulator's conduction edge less the channel's. By our own rule, the glass's valence edge passes over one filled level for every 20 anions, which in oxides usually puts it 0.2 to 0.7 eV under the highest, and with nitrogen can put it further. Its conduction edge passes over up to as many empty levels that are spread over fewer than ten atoms.", "notes_on_the_results": {"why_null": "Most of this design's stacks have no gap, so charge can cross their interfaces and pin the line-up. The mean barriers are left null, as are those of each stack with no gap."}, "run_times": ["r²SCAN and HSE06 on the channel's crystal in our DFT code (8 atoms): 26 s on 16 vCPUs (Intel Xeon).", "melt, quench and vibrations of the glass with PET-MAD, 6 runs (125 atoms): 1,807 to 3,124 s each on 4 vCPUs (AMD EPYC).", "r²SCAN relaxation of the glass in our DFT code, 5 runs (125 atoms): 89 to 434 s each on 16 vCPUs (AMD EPYC).", "levels of the glass in our DFT code, once with HSE06 and twice with dielectric-dependent PBE0, 5 runs (125 atoms): 281 to 481 s each on 16 vCPUs (AMD EPYC, Intel Xeon).", "r²SCAN relaxation of the glass in our DFT code, with no result: 279 s on 16 vCPUs (AMD EPYC).", "melt and quench of the insulator on the channel with PET-MAD, 10 runs (241 atoms): 1,400 to 1,699 s each on 16 vCPUs (AMD EPYC, Intel Xeon).", "r²SCAN relaxation of the stack in our DFT code, 10 runs (241 atoms): 78 to 253 s each on 16 vCPUs (AMD EPYC, Intel Xeon)."]}